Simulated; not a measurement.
{"formula": "CuAlSe2", "space_group": "I-42d", "property": "relaxed structure and ground state", "method": {"name": "r²SCANh", "program": "dft", "in_general": "The crystal is relaxed with density functional theory in a plane-wave PAW code, using r²SCANh, a hybrid of r²SCAN with a tenth of exact exchange, with spin. DFT starts from a learned potential's guess (PET-MAD or PET-OMat) where that lies near the starting structure, and from the starting structure too where the guess goes far. A few collinear magnetic orders are tried wherever a moment survives, and the relaxation keeps the starting symmetry unless such an order lowers it. All this is at 0 K, for perfectly ordered crystals, without zero-point energy, spin–orbit coupling, a Hubbard U or long-range dispersion forces. Here r²SCAN relaxes each crystal first and searches its magnetic orders. r²SCANh then relaxes it again on a coarser k-mesh, and its energy is corrected to the usual mesh by the change that r²SCAN shows between the two. That leaves an error of about 2 meV per atom in an insulator, and up to 20 in a metal. Where both functionals give a crystal no moments and a gap of over 0.15 eV, and r²SCAN shows that the coarser mesh displaces its structure, that is corrected in the same way."}, "structure": {"cell": {"a": 5.596, "c": 11.032}, "sites": [["Cu", "4a", 0, 0, 0], ["Al", "4b", 0, 0, 0.5], ["Se", "8d", 0.2545, 0.25, 0.125]], "relaxed_in": "r²SCANh", "starting_structure": "a measured one from the Crystallography Open Database", "before_relaxation": {"space_group": "I-42d", "cell": {"a": 5.617, "c": 10.922}, "sites": [["Cu", "4a", 0, 0, 0], ["Al", "4b", 0, 0, 0.5], ["Se", "8d", 0.26, 0.25, 0.125]]}}, "values": {"volume_Å3_per_atom": 21.59, "density_g_per_cm3": 4.78, "formation_energy_eV_per_atom": -0.818, "band_gap_eV": 2.24, "least_direct_gap_eV": 2.24, "magnetic_order": "none"}, "measured": ["Measured at an unlisted temperature: a = 5.617 Å and c = 10.922 Å (Hahn et al., Zeitschrift für anorganische und allgemeine Chemie 271, 153, 1953; COD 1542202). The relaxed volume is 0.2% larger. In the measured cell, the relaxed fractional coordinates put every atom within 0.04 Å of its measured place."], "notes_on_the_results": {"notes": ["Relaxed CuAlSe₂: space group I-42d, 8 atoms in the primitive cell, 21.59 Å³ per atom, 4.78 g/cm³", "Neighbours: Cu has 4 Se at 2.43 Å [CuSe₄ tetrahedron]. Al has 4 Se at 2.40 Å [AlSe₄ tetrahedron]. Se has 2 Al at 2.40 Å and 2 Cu at 2.43 Å. The shortest Cu–Cu distance is 3.93 Å, Cu–Al 3.93 Å and Al–Al 3.93 Å.", "Formation energy: −0.818 eV per atom, from fcc Cu (space group Fm-3m), fcc Al (space group Fm-3m) and trigonal Se (space group P3_121).", "Magnetism: no moments.", "r²SCAN had relaxed the crystal to 21.61 Å³ per atom.", "Band gap (r²SCANh): 2.24 eV, direct, at Γ. On this structure r²SCAN's gap is 1.53 eV, and direct."]}, "run_times": {"this_calculation": ["r²SCAN single point, 4 runs (8 atoms): from 5 s (32 k-points) to 10 s (256 k-points) on 4 vCPUs, summing to 30 s.", "r²SCAN relaxation (8 atoms, 75 k-points, 4 steps): 11 s on 4 vCPUs (Intel Xeon Platinum 8488C).", "r²SCANh relaxation (8 atoms, 32 k-points, 3 steps): 22 s on 16 vCPUs (Intel Xeon).", "r²SCAN single point with band energies, 2 runs (8 atoms, 75 k-points): 6 s (bands at 11 k-points) and 8 s (bands at 38 k-points) on 4 vCPUs (AMD EPYC).", "r²SCANh single point with band energies (8 atoms, 75 k-points, bands at 1 k-point): 54 s on 16 vCPUs (Intel Xeon).", "Together these used 24 vCPU-minutes."]}}